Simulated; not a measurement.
{"formula": "TiPd2In2", "space_group": "Pmmn", "property": "plasma frequency and Fermi velocity", "method": {"name": "r²SCAN", "program": "The DFT code and BoltzTraP2 26.3.1", "known_error": "In our tests on 28 metals, its plasma frequencies missed the measured ones by 13% in the median and were mostly too high, most of all in the magnets Fe and FeSn, at 1.7 and 2.6 times the measured."}, "notes": ["BoltzTraP2 interpolated the bands from 480 irreducible k-points. The sums over the Fermi surface are at 300 K, without spin–orbit coupling. The plasma frequency is Drude's, unscreened. All electrons are taken to have one mean free path λ, which isn't calculated. Correlations that make electrons heavier are left out."], "values": {"plasma_frequency_eV": 3.58, "rms_fermi_velocity_1e5_m_per_s": 4.41, "resistivity_times_mean_free_path_1e-16_ohm_m2": 18.5, "lowest_plasma_frequency_eV": 1.71, "highest_plasma_frequency_eV": 4.46, "resistivity_times_mean_free_path_along_best_axis_1e-16_ohm_m2": 12.5, "resistivity_times_mean_free_path_along_worst_axis_1e-16_ohm_m2": 64.2}, "structure": {"origin_choice": 2, "cell": {"a": 4.463, "b": 4.544, "c": 9.395}, "sites": [["Ti", "2a", 0.25, 0.25, 0.1689], ["Pd", "2b", 0.25, 0.75, 0.0029], ["Pd", "2b", 0.25, 0.75, 0.6773], ["In", "2a", 0.25, 0.25, 0.4978], ["In", "2a", 0.25, 0.25, 0.8274]], "relaxed_in": "r²SCAN", "starting_structure": "a calculated one from the Alexandria database"}, "ground_state": {"method": "r²SCAN", "program": "dft", "energy_above_hull_meV_per_atom": 43, "magnetic_order": "none"}, "notes_on_the_results": {"notes": ["The plasma frequency is 4.46 eV along b, 3.96 along a and 1.71 along c, with a root mean square of 3.58. On their own k-mesh, these sums have 0.48 states per eV and atom at the Fermi level.", "The resistivity times λ is 12.5 × 10⁻¹⁶ Ω m² along b, 15.0 along a and 64.2 along c, with a harmonic mean of 18.5."]}, "run_times": {"this_property": ["r²SCAN single point with band energies, 5 runs (10 atoms, 216 k-points): from 11 s (bands at 82 k-points) to 24 s (bands at 320 k-points) on 16 vCPUs (AMD EPYC), summing to 91 s.", "BoltzTraP2, band interpolation and Boltzmann transport, 3 runs (10 atoms, 6 bands): from 3 s (198 irreducible k-points) to 5 s (480 irreducible k-points) on 4 vCPUs (AMD EPYC), summing to 12 s.", "Together these used 25 vCPU-minutes."]}}